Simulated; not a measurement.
{"formula": "V6IrAs", "space_group": "Pm-3", "property": "plasma frequency and Fermi velocity", "method": {"name": "r²SCAN", "program": "The DFT code and BoltzTraP2 26.3.1", "known_error": "In our tests on 28 metals, its plasma frequencies missed the measured ones by 13% in the median and were mostly too high, most of all in the magnets Fe and FeSn, at 1.7 and 2.6 times the measured."}, "notes": ["BoltzTraP2 interpolated the bands from 1848 irreducible k-points. The sums over the Fermi surface are at 300 K, without spin–orbit coupling. The plasma frequency is Drude's, unscreened. All electrons are taken to have one mean free path λ, which isn't calculated. Correlations that make electrons heavier are left out."], "structure": {"cell": {"a": 4.744}, "sites": [["V", "6f", 0.249, 0, 0.5], ["Ir", "1a", 0, 0, 0], ["As", "1b", 0.5, 0.5, 0.5]], "relaxed_in": "r²SCAN", "starting_structure": "a calculated one, made by putting other elements into a structure from the Materials Project or the Crystallography Open Database and relaxing it with the learned potential PET-OMat"}, "values": {"plasma_frequency_eV": 2.52, "rms_fermi_velocity_1e5_m_per_s": 1.84, "resistivity_times_mean_free_path_1e-16_ohm_m2": 15.5}, "ground_state": {"method": "r²SCAN", "program": "dft", "energy_above_hull_meV_per_atom": 56, "magnetic_order": "none"}, "notes_on_the_results": {"notes": ["On their own k-mesh, these sums have 0.96 states per eV and atom at the Fermi level."]}, "run_times": {"this_property": ["r²SCAN single point with band energies, 2 runs (8 atoms, 432 k-points): 12 s (bands at 48 k-points) and 17 s (bands at 121 k-points) on 4 vCPUs (AMD EPYC).", "r²SCAN single point with band energies, 8 runs (8 atoms, 432 k-points): from 9 s (bands at 320 k-points) to 16 s (bands at 924 k-points) on 16 vCPUs (AMD EPYC), summing to 95 s.", "BoltzTraP2, band interpolation and Boltzmann transport, 5 runs (8 atoms, 6 bands): from 3 s (48 irreducible k-points) to 36 s (1,848 irreducible k-points) on 4 vCPUs (AMD EPYC), summing to 53 s.", "Together these used 31 vCPU-minutes."]}}